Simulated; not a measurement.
{"formula": "Fe2MnGa", "space_group": "F-43m", "property": "magnetic ground state among collinear orders", "method": {"name": "r²SCAN", "program": "dft", "known_error": "On metals of V to Ni other than oxides and halides in our tests, it told rightly whether a magnet has a net moment or is an antiferromagnet in 82 of 96, made strong magnets' net moments 14% too large on average, and gave moments to 13 of 22 that have no magnetic order. Its competing phases and elements may have used any of our builds. Put on one zero, their energies agreed within 0.13 meV per atom in nine of ten, but about one magnetic run in fifty ended in another state."}, "notes": ["The moments are spins alone, and a site's is that within a sphere whose radius is about 0.4 of its atom's shortest bond.", "A label such as Fe1 counts that element's sites, in the structure's order.", "The polarisation is averaged over about 0.1 eV.", "Moments that are too large can reverse the polarisation's sign, as they do in iron.", "r²SCAN puts the magnetic metals Cr, Fe and Co too low in energy beside many of their compounds, so one that has been made can seem unstable, most of all where that element is among its competing phases.", "In our tests r²SCAN made most magnetic metals' net moments too large, a few by over half. A weak moment can be several times too large, and even a large one may not be real."], "caution": "Some of these results are doubtful; see the notes after them.", "values": {"magnetic_order": "ferromagnetic", "kind_of_order_is_decided_in_this_method": true, "net_moment_μB_per_formula_unit": 8.19, "magnetisation_T": 1.9, "site_moments_μB": {"Fe1": 2.67, "Fe2": 2.52, "Mn": 3.33, "Ga": -0.11}, "spin_polarisation_at_fermi_level_percent": 5, "list_of_orders": [{"order": "parallel spins", "energy_meV_per_magnetic_atom": 0}, {"order": "spins opposed in 1/4 of the Fe1–Fe2 pairs at 2.53 Å, 1/4 of the Fe2–Mn pairs at 2.53 Å and 1/3 of the Fe1–Mn pairs at 2.93 Å", "energy_meV_per_magnetic_atom": 90}, {"order": "spins opposed in 1/4 of the Fe1–Fe2 pairs at 2.53 Å, 1/4 of the Fe2–Mn pairs at 2.53 Å and half of the Fe1–Mn pairs at 2.93 Å", "energy_meV_per_magnetic_atom": 92}, {"order": "Fe opposed to Mn (spins opposed in none of the Fe1–Fe2 pairs at 2.53 Å, all of the Fe2–Mn pairs at 2.53 Å and all of the Fe1–Mn pairs at 2.93 Å)", "energy_meV_per_magnetic_atom": 105}, {"order": "spins opposed in all of the Fe1–Fe2 pairs at 2.53 Å, none of the Fe2–Mn pairs at 2.53 Å and all of the Fe1–Mn pairs at 2.93 Å (1.5 to 2.4 μB on Fe)", "energy_meV_per_magnetic_atom": 279}]}, "structure": {"cell": {"a": 5.855}, "sites": [["Fe", "4a", 0, 0, 0], ["Fe", "4c", 0.25, 0.25, 0.25], ["Mn", "4b", 0.5, 0.5, 0.5], ["Ga", "4d", 0.75, 0.75, 0.75]], "relaxed_in": "r²SCAN", "starting_structure": "a calculated one from the Alexandria database"}, "ground_state": {"method": "r²SCAN", "program": "dft", "energy_above_hull_meV_per_atom": 31}, "notes_on_the_results": {"notes": ["By their coarse meshes of k-points, the list's energies can be several meV off.", "This is the lowest state found from 11 collinear starts. The list's distances and energies, per Fe or Mn atom, are from rougher runs with fewer k-points, on the structure relaxed from parallel spins. With the two compared states relaxed and with the full k-points, the best other state of short period (spins opposed in 1/4 of the Fe1–Fe2 pairs at 2.53 Å, 1/4 of Fe2–Mn at 2.53 Å and half of Fe1–Mn at 2.93 Å) lies 73 meV per Fe or Mn atom higher. An order that turns over less often, as with two layers up and two down, or unevenly, as with one spin in four, lies closer to parallel spins, at +68 meV per Fe or Mn atom with the full k-points, but isn't counted as the best other state. The list leaves out further states, from +100 up."]}}